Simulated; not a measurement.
{"formula": "CaAg2SnSe4", "space_group": "I222", "property": "second-order optical susceptibility", "method": {"name": "r²SCAN perturbation theory to third order, for the electrons at low frequency with the ions held, on the structure from r²SCAN+rVV10", "program": "The DFT code, with our own scripts for the figures over directions", "known_error": "The error of these figures isn't known, since our tests against measurement counted no such run."}, "notes": ["The response has local fields but no excitons, and keeps r²SCAN's own gap, which is about 0.3 eV on its k-mesh, though a mesh can miss the band edges.", "The values leave out spin–orbit coupling.", "The remaining notes are on the crystal's structure and ground state.", "r²SCAN+rVV10 puts Cu's and Ag's filled d levels too high, so such a compound's gap is typically 0.6 to 1.1 eV too narrow, and can close."], "caution": "Some of these results are doubtful; see the notes after them.", "structure": {"cell": {"a": 7.154, "b": 7.429, "c": 7.817}, "sites": [["Ag", "4g", 0, 0.3013, 0], ["Ca", "2b", 0.5, 0, 0], ["Sn", "2c", 0, 0, 0.5], ["Se", "8k", 0.2029, 0.2037, 0.683]], "relaxed_in": "r²SCAN+rVV10", "starting_structure": "a calculated one from the Open Quantum Materials Database"}, "values": {"powder_d_pm_per_V": null, "largest_d_with_pump_and_harmonic_polarised_alike_pm_per_V": null}, "ground_state": {"method": "r²SCAN+rVV10", "program": "dft", "energy_above_hull_meV_per_atom": 69, "magnetic_order": "none"}, "notes_on_the_results": {"notes": ["This run failed a check, so its figures are only in these notes, as calculated, and aren't given as values. In r²SCAN+rVV10 the least direct gap is only 0.68 eV, under our limit of 0.7 eV, below which a response of third order depends strongly on the gap, and may not be converged.", "d = χ⁽²⁾/2 in pm/V, with x, y and z along a, b and c: d₁₄ = +16.8, and symmetry gives the rest.", "Kurtz and Perry's root mean square over orientations, as for a powder, is 14.2 pm/V. With the pump and its harmonic polarised alike, d reaches 19.4 pm/V, at θ = 55° from z and φ = 45° from x.", "The electrons' refractive index at low frequency is 2.898 for light polarised along a, 2.507 along b and 2.833 along c. Miller's ratio, the powder's d over the cube of the mean susceptibility of 6.57, is 0.050 pm/V. The run bounds its own numerical error at 0.03 pm/V in an entry of d."]}, "run_times": {"this_property": ["r²SCAN DFPT Raman tensors and χ⁽²⁾ with their ground state (8 atoms, 4×4×4 k-mesh, 8×8×8 k-mesh for the density and further k-points of its own for the field's response): 6.2 min on 16 vCPUs (AMD EPYC)."]}}